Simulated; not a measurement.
{"formula": "FeAsSe", "space_group": "P2_1/c", "property": "Seebeck coefficient against doping and temperature", "of": {"carriers": "electrons"}, "method": {"name": "Boltzmann equation at a constant relaxation time, on HSE06's bands with spin–orbit coupling, as our own script fitted them to its levels and r²SCAN's", "program": "The DFT code and BoltzTraP2 26.3.1", "known_error": "In our tests on 16 doped crystals with gaps under 1 eV in r²SCAN, it missed 66 measured coefficients by 20 μV/K in the median, and nine in ten by under 70."}, "notes": ["BoltzTraP2 interpolated the bands from 466 k-points that symmetry leaves distinct, and misses further points near the edges by about 3 meV.", "Each mass is that of one parabolic band with as many electrons and the same conductivity or Seebeck coefficient. Those are of the electrons alone, and count the undoped crystal's own among them.", "The values without an axis are for grains of all orientations side by side. In so low a symmetry the axes are the conductivity's principal ones, which are found anew at each doping and temperature.", "While one sign of carrier conducts, the coefficient depends on how the relaxation time changes with energy, and not on its length. The second set of values has scattering in proportion to the density of states, which in doped crystals missed measurements by more, nearly always falling short, and sometimes had the wrong sign.", "Doping only moves the Fermi level in the static crystal's bands, which is crude at 10²¹ per cm³. Phonon drag and polarons are left out, and whether the crystal can be so doped or so heated isn't calculated."], "caution": "Some of these results are doubtful; see the notes after them.", "values": {"seebeck_coefficient_microvolt_per_K": null}, "structure": {"cell": {"a": 5.897, "b": 5.838, "c": 5.937, "beta": 112.9}, "sites": [["Fe", "4e", 0.2242, 0.0002, 0.2091], ["As", "4e", 0.3571, 0.6362, 0.123], ["Se", "4e", 0.1558, 0.1313, 0.8218]], "relaxed_in": "r²SCAN", "starting_structure": "a calculated one from the Materials Project"}, "ground_state": {"method": "r²SCAN", "program": "dft", "energy_above_hull_meV_per_atom": 82, "magnetic_order": "none"}, "notes_on_the_results": {"notes": ["The fit to HSE06's levels misses by more than our check allows. So the figures are only a guide, and aren't counted as this crystal's values.", "The bands are r²SCAN's, corrected by a fit to HSE06's own levels at 64 k-points. Near the edges the fit misses a point that is left out of it by about 49 meV, on average.", "The bands have a gap of 1.09 eV, against a gap of 0.56 eV in r²SCAN with spin–orbit coupling.", "Within 0.3 eV of their bottom, the conduction bands have minima at Γ (one valley) and at a point near k = (0.17, 0.5, 0.19) (2 valleys, 0.18 eV higher). Here k is in the reciprocal axes of the conventional cell. Near the valence band's top the fit misses one of HSE06's own levels by 118 meV. Near the conduction band's bottom the fit misses one of HSE06's own levels by 32 meV, so a valley there may be only the fit's, and the electrons' masses and coefficients may be well off. Valleys with a barrier of under 15 meV between them count as one.", "The undoped crystal's own electrons and holes change the coefficient by 10 μV/K or more up to 10¹⁹ per cm³ at 900 K, and the second set's often at heavier doping and lower temperature too. Those values hang on the gap, and on giving electrons and holes the same relaxation time.", "The undoped values hang on the gap, and the coefficient above all on the assumption that electrons and holes have the same relaxation time. At 600 K they hold only for a perfect crystal, since a real one's defects can outnumber so few carriers. At 600 K the coefficient can be tens of μV/K off, since the sums count no state over 18 kT from the Fermi level. At 300 K the gap is too wide for the sums to give them.", "The highest power factor is sought among the dopings of 10¹⁷ to 10²¹ per cm³ that give the coefficient the carriers' own sign, and leave the Fermi level within 0.5 eV of the gap. At 300, 600 and 900 K it is still rising at one of those limits.", "The remaining notes are on the crystal's structure and ground state.", "At its size, the gap in r²SCAN is typically 20 to 40% too narrow, by our tests, and can be under half the real one."]}, "run_times": {"this_property": ["r²SCAN+SOC single point with band energies, 9 runs (12 atoms, 96 k-points): from 21 s (bands at 10 k-points) to 79 s (bands at 71 k-points) on 16 vCPUs (Intel Xeon), summing to 7.5 min.", "Gaussian-process model of a hybrid's correction to the bands, 5 runs: 1 to 4 s each on 4 vCPUs (AMD EPYC), summing to 14 s.", "HSE06+SOC single point with band energies, 8 runs (12 atoms, 3×3×3 k-mesh, light settings): from 98 s to 2.6 min (both of those: bands at 6 k-points) on 32 vCPUs (Intel Xeon), summing to 17 min.", "BoltzTraP2, band interpolation and Boltzmann transport (12 atoms, 12 bands, 466 irreducible k-points): 7 s on 4 vCPUs (AMD EPYC).", "BoltzTraP2, band interpolation and search for valleys (12 atoms, 12 bands, 466 irreducible k-points): 4 s on 4 vCPUs (AMD EPYC).", "Together these used 11 vCPU-hours."]}}